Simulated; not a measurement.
{"formula": "CsPaOS2", "space_group": "P2_1/m", "property": "effective masses", "method": {"name": "r²SCAN+rVV10 without spin–orbit coupling or phonons, as the bare bands' conductivity masses, averaged over each edge's carriers at 300 K", "program": "The DFT code and BoltzTraP2 26.3.1"}, "notes": ["A carrier's mass is the harmonic mean over directions.", "The distance to the next band is the least at one k-point, among the states within 0.1 eV of the edge.", "A density-of-states mass gives the effective density of states at 300 K, and can lie under the conductivity mass where a band isn't parabolic.", "Values are capped at 50 mₑ. A heavier mass is only rough, and the interpolation's noise can make it far too light.", "In reality an actinide's 5f bands are much changed by spin–orbit coupling and by correlation, which are left out, so the figures for any edge that is made of them are only a rough guide.", "Coordinates of k are in the reciprocal axes of the conventional cell.", "The remaining notes are on the crystal's structure and ground state.", "Few compounds of Pa have been made, so a missing competing phase is likelier than usual.", "The gap in r²SCAN+rVV10 is typically 20 to 30% too narrow, by our tests.", "With spin–orbit coupling a gap in r²SCAN+rVV10 is usually too narrow, so it needn't be nearer the real one than the gap without."], "caution": "Some of these results are doubtful; see the notes after them.", "values": {"electron_mass_mₑ": 32, "electron_masses_by_direction_mₑ": {"along b": 17, "at 6° from c": 31, "at 6° from the normal to the bc plane": "over 50"}, "electron_density_of_states_mass_mₑ": 23, "effective_density_of_conduction_states_at_300_K_per_cm3": 2.7e+21, "conduction_bottom_at": "near k = (0.41, 0.16, 0.02)", "distance_to_the_next_conduction_band_eV": 0.0, "hole_mass_mₑ": 3.2, "hole_masses_by_direction_mₑ": {"at 4° from the normal to the ab plane": 2.2, "along b": 2.5, "at 4° from a": 12}, "hole_density_of_states_mass_mₑ": 3.5, "effective_density_of_valence_states_at_300_K_per_cm3": 1.6e+20, "valence_top_at": "zone-boundary point k = (0.5, 0, 0)", "distance_to_the_next_valence_band_eV": 0.14}, "structure": {"cell": {"a": 8.063, "b": 4.16, "c": 9.122, "beta": 105.74}, "sites": [["Cs", "2e", 0.1927, 0.25, 0.3105], ["Pa", "2e", 0.3171, 0.25, 0.8266], ["O", "2e", 0.0771, 0.25, 0.7745], ["S", "2e", 0.6538, 0.25, 0.3521], ["S", "2e", 0.6679, 0.25, 0.9629]], "relaxed_in": "r²SCAN+rVV10", "starting_structure": "a calculated one from the Alexandria database"}, "ground_state": {"method": "r²SCAN+rVV10", "program": "dft", "energy_above_hull_meV_per_atom": 39, "magnetic_order": "none"}, "notes_on_the_results": {"notes": ["Electrons, whose edge lies at a point near k = (0.41, 0.16, 0.02): 17.4 mₑ along b, 31.4 at 6° from c and 190 at 6° from the normal to the bc plane, with a harmonic mean of 31.8. Their density-of-states mass, with all bands and valleys, is 22.7 mₑ. At the edge's own wavevector, the next band lies 0.14 eV higher. Among the states within 0.1 eV of the edge, that vertical distance falls to zero.", "HSE06 puts the conduction bottom at zone-boundary point k = (0.5, 0, 0), so the electrons' masses may differ from these."], "on_the_method": {"known_error": "We have no test on bands as narrow as its electrons' and holes', whose masses depend strongly on the functional, and whose real carriers often hop as small polarons."}}, "run_times": {"this_property": ["r²SCAN+rVV10 single point with band energies, 5 runs (10 atoms, 36 k-points): from 9 s (bands at 59 k-points) to 39 s (bands at 320 k-points) on 16 vCPUs, summing to 1.7 min.", "r²SCAN+rVV10 single point with band energies (10 atoms, 36 k-points, bands at 1 k-point): 11 s on 4 vCPUs (Intel Xeon).", "BoltzTraP2, band interpolation and Boltzmann transport (10 atoms, 11 bands, 569 irreducible k-points): 10 s on 4 vCPUs (Intel Xeon).", "Together these used 29 vCPU-minutes."]}}